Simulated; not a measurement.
{"material": "amorphous SiO₂/largely crystalline HfO₂ with an oxide layer of 75% Al and 25% Ac", "family": "dipole layers between amorphous silica and largely crystalline hafnia", "design": {"dopant": "Ac", "codopant": "Al", "share": 75}, "added_cations_1e14_per_cm2": {"Ac": 1.81, "Al": 5.44}, "method": "Learned potentials made this structure. NEP89 quenched the two films, and PET-MAD relaxed them, and then, with every mass set to 25 u, melted the middle of the stack at 5000 K, held it at 3200 K for 4.5 ps, cooled it to 1400 K in 9 ps and then to 100 K, and relaxed it. r²SCAN at 500 eV (PAW, Γ point, dipole correction) then relaxed it for up to 12 steps, towards 0.12 eV/Å. Atoms tagged 0 stayed where the potentials put them, and those tagged 2 moved as one body. The undoped stacks' and crystalline oxides' values were calculated beforehand in the DFT code, with the same PAW files. A threshold shift is the vacuum step of a blank, which is the same stack with a layer of HfO₂, less this stack's.", "check_against_measurements": "This method missed its check: for six elements, differences between mean shifts were 0.32 V off, where 0.25 was allowed and predicting no change gives 0.44. That supports a large change's direction, and not its size. The other quantities are unchecked. No measured shift was compared for Ac. Measured with Al alone, in other stacks: +40 mV for each 10¹⁴/cm² (Suarez-Segovia et al., IEEE Electron Device Letters), and +0.12 V for 0.56 nm of its oxide (Zheng et al., IEEE Transactions on Electron Devices, 2022).", "limits": "There is no silicon channel, gate metal or fixed charge, and the layer was put at the interface by hand. The potentials have no explicit long-range electrostatics. PET-MAD's energies favour large dipoles more than r²SCAN's do, so it probably exaggerates differences between layers. The slab's free faces can set its gap. The melt's height is fixed by an assumed volume for each oxide, which the added thickness mostly repeats.", "note": "This is one small glass. Its step scatters from glass to glass by 0.6 to 1.2 V, depending on the layer, so only the mean of many is a prediction. A state's shares are as the DFT code divides it among the atoms, and another division would give other shares.", "zero_of_the_shifts": "The blank only adds HfO₂ to HfO₂, which should shift nothing, yet its vacuum step lies 0.26 ± 0.05 V from that of the stack with no layer, for an unknown cause. So the zero of these shifts is unsure by about that much, and those from the blank were mostly more negative than the measured ones. This layer's mean shift is negative from the blank and positive from the stack with no layer, so the calculation doesn't show which way it moves a threshold.", "threshold_shift_of_all_cells_V": {"mean": -0.082, "standard_error": 0.082, "cells": 128, "mean_from_the_stack_with_no_layer": 0.183}, "r2SCAN": {"vacuum_step_hafnia_less_silica_eV": -2.434, "slab_gap_eV": 4.019, "highest_filled_state_shares": {"O": 0.95, "Si": 0.01, "Hf": 0.01, "Al": 0.01, "Ac": 0.01}, "lowest_empty_state_shares": {"O": 0.39, "Si": 0.0, "Hf": 0.61, "Al": 0.0, "Ac": 0.0}, "threshold_shift_V": 0.754, "largest_force_left_eV_per_angstrom": 0.484, "dopants": {"Ac": {"effective_coordination_number": 4.16, "oxygen_bond_angstrom": 2.48, "share_of_its_oxygens_on_Si": 0.6, "share_of_its_oxygens_on_Hf": 0.5}, "Al": {"effective_coordination_number": 4.34, "oxygen_bond_angstrom": 1.811, "share_of_its_oxygens_on_Si": 0.43, "share_of_its_oxygens_on_Hf": 0.52}}, "Si_O_Si_bridges": 41, "oxygens_on_one_Si": 14, "O_O_bonds": 0}, "structure_from_the_learned_potentials": {"cell_angstrom": [10.5, 10.5, 29.0], "elements": "O O Si O O Si O Si Si O O O Si O O O O O O O O O O Si O O O O O Si Si O Si Si O O O O Si O O O O Si Si O Si Si Si O O Si Si O Si O O O Si O O O Si O Si O O Si O O O Si O O Hf O O O Hf O Hf O O O O O O Hf O O Hf O O O O O Hf O Hf O Hf O Hf O Hf Hf O Hf Hf Hf O Hf O O Hf O O Hf O Hf O Hf O O O O O O O O Hf Hf O Hf O O O O Hf O Hf O O O O O Al Al O O O Al O O O O O Al O O Al Al Ac Ac", "tags": "10111001000001111011110001100110010111100010001010000010110100100001101012122121121112211211112112221122221222212121212211221221111211122221121211111111111111111111", "positions_angstrom": [[6.504, 6.902, 10.824], [4.267, 9.809, 8.8], [1.697, 2.593, 10.42], [0.83, 10.321, 12.606], [0.113, 2.278, 10.77], [1.011, 0.326, 6.753], [6.202, 9.382, 6.88], [6.96, 1.383, 12.673], [4.406, 6.244, 7.222], [1.91, 1.123, 5.652], [3.037, 5.492, 7.612], [6.726, 3.792, 5.192], [10.164, 8.204, 6.64], [1.207, 6.737, 9.984], [7.996, 1.333, 13.926], [0.43, 10.487, 17.798], [8.51, 3.754, 11.557], [7.624, 4.59, 7.61], [2.388, 2.919, 11.845], [6.177, 2.836, 12.636], [2.604, 1.374, 9.868], [2.388, 9.457, 10.558], [8.337, 10.475, 7.87], [10.288, 6.881, 9.182], [7.386, 8.302, 8.919], [1.811, 3.823, 9.348], [8.168, 8.831, 11.666], [5.408, 3.419, 7.474], [9.9, 5.67, 8.176], [1.222, 7.902, 16.069], [4.98, 9.493, 13.379], [10.489, 1.35, 7.458], [3.357, 1.663, 6.178], [2.102, 6.689, 11.336], [8.288, 2.269, 6.539], [1.713, 5.37, 12.151], [3.726, 6.739, 11.047], [10.105, 7.858, 15.634], [7.788, 7.853, 10.453], [9.252, 4.658, 5.688], [2.946, 2.609, 7.459], [0.332, 9.541, 6.027], [5.32, 9.492, 14.951], [2.288, 4.052, 7.788], [7.985, 3.82, 6.22], [8.599, 2.178, 9.174], [8.988, 2.412, 10.72], [4.647, 9.438, 7.259], [2.806, 10.373, 9.31], [0.233, 6.815, 6.005], [1.908, 10.267, 7.977], [6.268, 4.406, 8.463], [8.918, 1.454, 7.777], [4.84, 5.424, 5.856], [2.04, 4.02, 12.973], [10.433, 8.205, 8.254], [1.731, 7.888, 12.385], [6.331, 3.859, 9.929], [7.622, 9.087, 7.534], [9.108, 6.908, 10.271], [4.16, 0.255, 6.406], [5.475, 5.844, 8.43], [2.108, 9.469, 12.168], [4.175, 7.852, 7.012], [10.364, 5.351, 6.644], [8.543, 8.26, 6.481], [1.026, 4.237, 6.786], [5.193, 6.76, 11.755], [5.258, 7.977, 12.825], [4.233, 2.712, 5.262], [8.079, 1.236, 11.454], [5.255, 3.833, 5.877], [7.897, 4.008, 19.644], [6.621, 0.751, 23.748], [6.653, 2.434, 19.736], [6.624, 4.25, 23.757], [1.37, 0.749, 23.748], [0.29, 0.753, 20.204], [2.665, 9.491, 23.379], [5.96, 7.777, 20.011], [6.612, 5.886, 19.666], [9.391, 2.499, 21.988], [5.472, 0.693, 20.13], [7.264, 7.876, 16.285], [5.519, 2.325, 17.96], [9.063, 7.751, 23.8], [6.669, 5.997, 21.796], [4.09, 4.197, 18.302], [5.386, 4.184, 20.139], [6.666, 9.501, 21.79], [1.203, 6.089, 19.493], [10.319, 2.586, 18.148], [3.091, 4.278, 16.715], [0.284, 7.755, 20.183], [6.67, 2.507, 21.794], [1.707, 9.316, 15.503], [9.169, 4.3, 18.149], [1.418, 5.995, 21.796], [2.668, 2.495, 23.382], [6.622, 7.752, 23.749], [6.807, 9.598, 19.534], [7.926, 0.986, 19.232], [7.917, 9.497, 23.374], [4.138, 9.493, 21.988], [0.004, 0.749, 22.274], [7.918, 2.497, 23.378], [2.855, 0.941, 16.782], [7.918, 5.998, 23.381], [2.667, 5.993, 23.383], [0.003, 7.748, 22.275], [3.811, 7.745, 23.806], [4.004, 0.703, 18.294], [3.816, 4.243, 23.808], [8.163, 2.807, 16.938], [5.252, 7.745, 22.278], [8.483, 9.168, 18.304], [4.14, 5.995, 21.995], [9.125, 0.891, 17.444], [1.37, 7.745, 23.751], [0.007, 4.248, 22.278], [0.329, 4.286, 20.089], [1.048, 9.492, 19.443], [9.062, 0.745, 23.799], [9.389, 9.499, 21.982], [3.043, 5.612, 19.204], [3.81, 0.74, 23.801], [1.42, 2.505, 21.795], [2.893, 9.971, 19.327], [0.103, 5.682, 17.89], [7.286, 0.489, 16.403], [6.639, 5.962, 15.931], [5.257, 4.247, 22.282], [5.757, 3.149, 15.324], [1.158, 2.464, 19.663], [3.059, 2.492, 19.1], [4.143, 2.498, 21.994], [1.416, 9.496, 21.792], [9.066, 4.246, 23.802], [5.252, 0.745, 22.276], [8.543, 5.436, 16.538], [9.204, 7.414, 17.403], [1.373, 4.248, 23.756], [8.337, 6.395, 18.94], [9.39, 5.998, 21.992], [5.952, 0.121, 12.674], [0.79, 3.706, 13.912], [5.39, 4.258, 13.972], [6.354, 9.455, 16.323], [7.199, 5.026, 14.25], [4.86, 5.788, 15.084], [10.22, 0.989, 15.649], [1.305, 0.331, 16.245], [5.493, 5.229, 12.334], [1.03, 7.954, 17.78], [3.377, 4.254, 13.907], [5.807, 5.401, 17.8], [5.545, 9.753, 17.91], [6.744, 4.15, 11.54], [2.076, 6.659, 15.565], [3.46, 9.881, 12.979], [3.168, 5.338, 15.362], [6.548, 2.168, 16.446], [9.36, 9.697, 13.495], [9.086, 3.472, 14.436]]}, "structure_after_r2SCAN": {"cell_angstrom": [10.5, 10.5, 29.0], "elements": "O O Si O O Si O Si Si O O O Si O O O O O O O O O O Si O O O O O Si Si O Si Si O O O O Si O O O O Si Si O Si Si Si O O Si Si O Si O O O Si O O O Si O Si O O Si O O O Si O O Hf O O O Hf O Hf O O O O O O Hf O O Hf O O O O O Hf O Hf O Hf O Hf O Hf Hf O Hf Hf Hf O Hf O O Hf O O Hf O Hf O Hf O O O O O O O O Hf Hf O Hf O O O O Hf O Hf O O O O O Al Al O O O Al O O O O O Al O O Al Al Ac Ac", "tags": "10111001000001111011110001100110010111100010001010000010110100100001101012122121121112211211112112221122221222212121212211221221111211122221121211111111111111111111", "positions_angstrom": [[6.575, 6.796, 10.804], [4.267, 9.809, 8.8], [1.699, 2.557, 10.37], [0.831, 10.297, 12.493], [0.119, 2.272, 10.768], [1.011, 0.326, 6.753], [6.202, 9.382, 6.88], [6.857, 1.394, 12.705], [4.406, 6.244, 7.222], [1.91, 1.123, 5.652], [3.037, 5.492, 7.612], [6.726, 3.792, 5.192], [10.164, 8.204, 6.64], [1.21, 6.686, 9.949], [7.57, 1.401, 14.161], [0.668, 10.317, 17.561], [8.54, 3.802, 11.488], [7.624, 4.59, 7.61], [2.441, 2.843, 11.768], [6.116, 2.849, 12.541], [2.59, 1.338, 9.833], [2.41, 9.395, 10.522], [8.337, 10.475, 7.87], [10.288, 6.881, 9.182], [7.386, 8.302, 8.919], [1.796, 3.811, 9.336], [8.099, 8.868, 11.615], [5.408, 3.419, 7.474], [9.9, 5.67, 8.176], [1.1, 7.63, 15.64], [4.985, 9.438, 13.275], [10.489, 1.35, 7.458], [3.357, 1.663, 6.178], [2.138, 6.659, 11.268], [8.288, 2.269, 6.539], [1.84, 5.323, 12.101], [3.736, 6.755, 10.914], [10.019, 7.398, 15.226], [7.789, 7.845, 10.433], [9.252, 4.658, 5.688], [2.946, 2.609, 7.459], [0.332, 9.541, 6.027], [5.405, 9.39, 14.83], [2.288, 4.052, 7.788], [7.985, 3.82, 6.22], [8.599, 2.178, 9.174], [9.003, 2.419, 10.717], [4.647, 9.438, 7.259], [2.808, 10.343, 9.298], [0.233, 6.815, 6.005], [1.908, 10.267, 7.977], [6.268, 4.406, 8.463], [8.918, 1.454, 7.777], [4.84, 5.424, 5.856], [2.153, 3.948, 12.883], [10.433, 8.205, 8.254], [1.737, 7.837, 12.334], [6.365, 3.852, 9.925], [7.622, 9.087, 7.534], [9.135, 6.933, 10.293], [4.16, 0.255, 6.406], [5.475, 5.844, 8.43], [2.11, 9.424, 12.121], [4.175, 7.852, 7.012], [10.364, 5.351, 6.644], [8.543, 8.26, 6.481], [1.026, 4.237, 6.786], [5.187, 6.72, 11.645], [5.257, 7.948, 12.693], [4.233, 2.712, 5.262], [8.168, 1.326, 11.685], [5.255, 3.833, 5.877], [7.968, 3.519, 19.374], [6.759, 0.199, 23.491], [6.733, 1.914, 19.418], [6.762, 3.698, 23.5], [1.508, 0.197, 23.491], [0.377, 0.206, 19.962], [2.803, 8.939, 23.122], [6.06, 7.262, 19.792], [6.68, 5.362, 19.414], [9.529, 1.947, 21.732], [5.581, 0.186, 19.873], [7.322, 7.46, 16.106], [5.661, 1.803, 17.595], [9.2, 7.199, 23.543], [6.807, 5.445, 21.539], [4.239, 3.646, 17.914], [5.465, 3.632, 19.87], [6.804, 8.948, 21.534], [1.38, 5.459, 19.354], [10.416, 2.246, 17.93], [3.056, 4.021, 16.491], [0.518, 7.206, 19.888], [6.808, 1.955, 21.537], [1.472, 9.069, 15.06], [9.232, 3.925, 17.886], [1.556, 5.443, 21.539], [2.806, 1.942, 23.125], [6.76, 7.2, 23.492], [6.942, 9.09, 19.292], [8.054, 0.503, 18.982], [8.055, 8.945, 23.117], [4.276, 8.941, 21.732], [0.142, 0.196, 22.017], [8.056, 1.945, 23.121], [3.068, 0.437, 16.371], [8.056, 5.446, 23.124], [2.804, 5.44, 23.126], [0.141, 7.196, 22.018], [3.949, 7.193, 23.549], [4.132, 0.19, 17.946], [3.954, 3.691, 23.551], [8.285, 2.429, 16.675], [5.39, 7.193, 22.021], [8.664, 8.631, 18.214], [4.278, 5.443, 21.738], [9.265, 0.605, 17.193], [1.507, 7.192, 23.494], [0.144, 3.696, 22.022], [0.476, 3.711, 19.897], [1.11, 9.003, 19.085], [9.2, 0.193, 23.542], [9.527, 8.947, 21.726], [3.187, 4.971, 19.001], [3.948, 0.188, 23.544], [1.558, 1.952, 21.538], [2.962, 9.426, 18.918], [0.218, 5.297, 17.742], [7.519, 0.019, 16.21], [6.685, 5.542, 15.731], [5.395, 3.695, 22.025], [5.854, 3.236, 15.332], [1.264, 1.882, 19.368], [3.145, 1.943, 18.727], [4.28, 1.945, 21.738], [1.554, 8.944, 21.535], [9.203, 3.694, 23.545], [5.389, 0.193, 22.019], [8.666, 5.018, 16.226], [9.318, 6.987, 17.155], [1.511, 3.695, 23.499], [8.376, 5.885, 18.618], [9.528, 5.446, 21.735], [5.895, 0.116, 12.565], [0.96, 3.653, 13.894], [5.367, 4.126, 13.785], [6.507, 9.058, 16.104], [7.212, 4.904, 13.904], [4.886, 5.712, 14.973], [10.308, 0.732, 15.39], [1.412, 0.066, 15.928], [5.392, 5.197, 12.221], [0.849, 7.74, 17.315], [3.508, 4.086, 13.788], [5.854, 4.97, 17.597], [5.692, 9.258, 17.679], [6.779, 4.235, 11.528], [2.106, 6.468, 15.27], [3.449, 9.829, 12.962], [3.229, 5.174, 15.227], [6.783, 1.801, 15.88], [9.448, 9.489, 13.482], [9.216, 3.46, 14.182]]}, "run_times": ["melt and quench of 2 cells with the learned potential PET-MAD, 64 runs (164 atoms): 2,962 to 7,570 s each on 4 vCPUs (AMD EPYC).", "r²SCAN relaxation, 128 runs (164 atoms): 256 to 1,338 s each on 16 vCPUs (AMD EPYC, Intel Xeon).", "HSE06 single point, 4 runs (164 atoms): 573 to 1,251 s each on 16 vCPUs (AMD EPYC, Intel Xeon)."]}